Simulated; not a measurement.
{"formula": "CrVO4", "space_group": "Pmn2_1", "property": "electric field gradients and quadrupole couplings", "method": {"name": "r²SCAN+U (U = 1 eV on Cr and 1 eV on V)", "program": "dft", "known_error": "In our tests on 74 crystals, none a known magnet or with a U, 83 quadrupole couplings lay typically 10% from the measured ones, but small ones can be far off, and in four salts with nearly degenerate d orbitals Fe's Mössbauer splittings were mostly 1.6 to 3 times too large."}, "notes": ["The gradients are for atoms at rest. Vzz is the tensor's principal value of largest size. A coupling is the size of eQVzz/h, for the isotope's tabulated quadrupole moment Q (Stone, IAEA, INDC(NDS)-0833, 2021). A site's number counts its element's sites in the structure's order.", "The gradients are those of the magnetic state, whose order, uneven filling of the orbitals or slight distortion can give a site a gradient or an asymmetry that the structure's symmetry forbids. Where it makes a site's atoms differ, the largest is given. An NQR line leaves out the hyperfine field of that order, which would split it.", "The remaining notes are on the crystal's structure and ground state.", "In our tests on oxides, the gap in r²SCAN with a U missed measured ones by 0.5 eV on average, and was about as often too wide as too narrow.", "r²SCAN+U can choose the wrong magnetic order, or give one to a crystal that really has none."], "caution": "Some of these results are doubtful; see the notes after them.", "values": {"sites": {"Cr1": {"Vzz_1e21_V_per_m2": -0.98, "asymmetry": 0.94, "isotope": "53Cr", "quadrupole_coupling_size_MHz": 3.55, "highest_NQR_line_MHz": 2.02}, "Cr2": {"Vzz_1e21_V_per_m2": 2.11, "asymmetry": 0.46, "isotope": "53Cr", "quadrupole_coupling_size_MHz": 7.64, "highest_NQR_line_MHz": 3.95}, "V1": {"Vzz_1e21_V_per_m2": 5.04, "asymmetry": 0.11, "Vzz_axis": "along b (towards a neighbouring O)", "isotope": "51V", "quadrupole_coupling_size_MHz": 6.33, "highest_NQR_line_MHz": 1.36}, "V2": {"Vzz_1e21_V_per_m2": -7.53, "asymmetry": 0.01, "Vzz_axis": "towards a neighbouring O", "isotope": "51V", "quadrupole_coupling_size_MHz": 9.47, "highest_NQR_line_MHz": 2.03}, "O1": {"Vzz_1e21_V_per_m2": 2.46, "asymmetry": 0.85, "isotope": "17O", "quadrupole_coupling_size_MHz": 1.53, "highest_NQR_line_MHz": 0.414}, "O2": {"Vzz_1e21_V_per_m2": 2.51, "asymmetry": 0.44, "isotope": "17O", "quadrupole_coupling_size_MHz": 1.55, "highest_NQR_line_MHz": 0.449}, "O3": {"Vzz_1e21_V_per_m2": -5.95, "asymmetry": 0.17, "isotope": "17O", "quadrupole_coupling_size_MHz": 3.68, "highest_NQR_line_MHz": 1.1}, "O4": {"Vzz_1e21_V_per_m2": 3.99, "asymmetry": 0.9, "isotope": "17O", "quadrupole_coupling_size_MHz": 2.47, "highest_NQR_line_MHz": 0.664}, "O5": {"Vzz_1e21_V_per_m2": -4.86, "asymmetry": 0.34, "isotope": "17O", "quadrupole_coupling_size_MHz": 3.01, "highest_NQR_line_MHz": 0.883}, "O6": {"Vzz_1e21_V_per_m2": -5.12, "asymmetry": 0.64, "isotope": "17O", "quadrupole_coupling_size_MHz": 3.17, "highest_NQR_line_MHz": 0.89}}}, "structure": {"cell": {"a": 6.36, "b": 6.509, "c": 5.766}, "sites": [["Cr", "2a", 0, 0.2399, 0], ["Cr", "2a", 0, 0.7514, 0.2477], ["V", "2a", 0, 0.2141, 0.5083], ["V", "2a", 0, 0.7241, 0.7686], ["O", "2a", 0, 0.5468, 0.9927], ["O", "2a", 0, 0.572, 0.5177], ["O", "2a", 0, 0.9407, 0.9824], ["O", "2a", 0, 0.9464, 0.5032], ["O", "4b", 0.1944, 0.247, 0.7337], ["O", "4b", 0.194, 0.2509, 0.2644]], "relaxed_in": "r²SCAN+U (U = 1 eV on Cr and 1 eV on V)", "starting_structure": "a calculated one from the Open Quantum Materials Database"}, "ground_state": {"method": "r²SCAN+U", "program": "dft", "energy_above_hull_meV_per_atom": 44, "magnetic_order": "ferromagnetic"}, "notes_on_the_results": {"notes": ["By Löwdin's projections, V1's d orbitals hold 3.12 electrons, and dxy + dx²−y² − (dxz + dyz)/2 − dz² is −0.17, with z along the axis of Vzz; V2's d orbitals hold 3.13 electrons, and dxy + dx²−y² − (dxz + dyz)/2 − dz² is −0.07, with z along the axis of Vzz. These counts move charge from anions to cations, so they compare only between sites with like neighbours, and to about 0.03 electron. A positive imbalance makes Vzz more positive, but uneven p orbitals, which aren't counted, often outweigh it.", "Where the asymmetry is near 1, Vzz's sign and axis say little.", "The remaining notes are on the crystal's structure and ground state.", "The crystal's relaxation began in space group I4_1md with 12 atoms in the primitive cell, and didn't keep that symmetry.", "The crystal lies 44 meV per atom above another structure of this formula, a measured one (COD 1537316) in space group Cmcm.", "The gap depends on the magnetic order: on the k-points of the final runs in r²SCAN+U, an order with opposed spins at +5.7 meV per Cr has a gap about 0.3 eV wider than the given order's."]}, "run_times": {"this_property": ["r²SCAN+U single point with electric field gradients (48 atoms, 80 k-points, spin-polarised): 4.2 min on 16 vCPUs (Intel Xeon).", "r²SCAN+U single point (48 atoms, 80 k-points, spin-polarised): 2.0 min on 16 vCPUs (AMD EPYC).", "Together these used 1.7 vCPU-hours."]}}